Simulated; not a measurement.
{"material": "Al0.75Sc0.25N with Zn on 4.17% of the cation sites and O on 4.17% of the anion sites, stress-free", "series": ["Wurtzites with 2 Zn on cation sites and 2 O on anion sites, in a cell of 48 formula units, stress-free: the host changes", "Al0.75Sc0.25N with 2 X on cation sites and 2 O on anion sites, in a cell of 48 formula units, stress-free: the element X changes", "Al0.75Sc0.25N with n Zn on cation sites and n O on anion sites, in a cell of 48 formula units, stress-free: the number n changes"], "method": "Plane-wave PAW DFT in our DFT code, with static nuclei, in a neutral periodic cell of 48 formula units, Al34Sc12Zn2N46O2. Structures were searched with the learned potential PET-MAD, which also proposed the steps, and relaxed on r²SCAN+rVV10's forces at the k-point (¼, ¼, ¼). Values in r²SCAN, PBEsol and LDA are each relaxed again in that functional, on its own lattice, and HSE06's are single points on the r²SCAN+rVV10 structures. Energies, gaps and charges are taken on four k-points that include Γ, after a search for lower electronic states, which also tries spin in the main method, and in the others if the gap is narrow. A gap is between the last filled and the first empty level there, a defect's included. The smooth cutoff is centred at 570 eV, or 510 eV in HSE06. The cell's size and c/a are free, and it keeps its hexagonal shape. The cations are in one fixed quasi-random arrangement. Coordinations are Hoppe's effective ones, with their weighted bond lengths. The dopants' and vacancies' sites aren't searched again in the reversed state, so it can differ in energy. Uniform reversal is a climbing elastic band on which the columns of atoms along c are held in step. The atoms are otherwise free. A barrier is its top over the starting state. That top wasn't tested for a second unstable direction, so a lower way may lie beside it. The polarisation is half the charge that a reversal moves along c, by Berry phases. Those phases, and the images' and the reversed state's energies, are at (¼, ¼, ¼). The steepest slope is the field along c at which the band's own path would run downhill throughout. Nothing is relaxed in a field, so it only estimates the intrinsic coercive field. Real films switch by nuclei and moving walls, at lower fields. The free path holds no atoms, and its barrier depends on the cell's size. It was searched with PET-MAD, on which its way between the saddles rests. The other methods have only the saddle that is highest in the main one.", "known_errors": ["The checks against measurements give mean differences, for r²SCAN+rVV10 unless another method is named. Our marks were set beforehand. A value's is in brackets, and changes between compositions or stresses have to be within 50% of their size, with 80% going the right way.", "The polarisation, against the remanent one of AlScN, AlBN, AlYN, AlGdN, GaScN and ZnMgO films: 7% off on 15 values (mark 10%); the changes are 37% off; 6 of 6 go the right way. This met our marks.", "The steepest slope of a uniform reversal's energy against its polarisation, in stress-free cells, against alloy films' coercive fields: 4.0 times as large on 9 values (mark 50%). This missed our marks. In clamped AlScN it's 6 times. Films switch by nuclei and moving walls.", "That slope's relative changes, against those of coercive fields: the changes are 39% off; 12 of 14 go the right way. This met our marks.", "Barriers have no measured values. Other dopants weren't checked, nor the effects of vacancies.", "VASP's r²SCAN+rVV10 differs by 1% on 6 barriers (of 228 meV per formula unit on average).", "In undoped crystals, on 24 barriers (of 409 meV per formula unit on average), the differences from the RPA are 3% for r²SCAN+rVV10, 4% for r²SCAN, 8% for PBEsol, 4% for LDA and 2% for HSE06.", "The free path is searched twice, the second time harder, and the lower sound one is kept. ", "Our DFT code warns that the Berry phases' mesh is coarse, but 2×2×4 k-points changed 7 polarisations by 0.2% at most.", "Another quasi-random arrangement of the dopants changed 12 uniform barriers by 4% on average, and 19 meV per formula unit at most."], "starting_state": {"r²SCAN+rVV10": {"a_A": 3.221, "c_A": 5.018, "c_over_a": 1.558, "mean_u": 0.3896, "least_and_most_buckling_of_a_column_A": [0.35, 0.64], "volume_per_cation_site_A3": 22.54, "by_element": {"Al": {"coordination": 4.0, "bond_A": 1.898, "bader_charge_e": 2.5}, "Sc": {"coordination": 4.0, "bond_A": 2.071, "bader_charge_e": 1.89}, "Zn": {"coordination": 3.7, "bond_A": 2.025, "bader_charge_e": 1.09}, "N": {"coordination": 3.8, "bond_A": 1.93, "bader_charge_e": -2.32}, "O": {"coordination": 3.3, "bond_A": 1.94, "bader_charge_e": -1.57}}}, "gap_eV": {"r²SCAN+rVV10": 3.54, "HSE06": 4.49}}, "uniform_reversal": {"by the layered hexagonal structure": {"motion": "Each buckled layer flattens, and buckles the other way.", "barrier_meV_per_formula_unit": {"r²SCAN+rVV10": 132.5, "r²SCAN": 142.3, "PBEsol": 99.5, "LDA": 93.8, "HSE06": 131.3}, "polarisation_uC_per_cm2": {"r²SCAN+rVV10": 116.2, "r²SCAN": 116.5, "PBEsol": 115.2, "LDA": 116.2}, "steepest_slope_as_a_field_there_and_back_MV_per_cm": {"r²SCAN+rVV10": [18.4, 17.6], "r²SCAN": [19.5, 18.8], "PBEsol": [14.5, 13.9], "LDA": [14.2, 13.6]}, "reversed_state's_energy_meV_per_formula_unit": {"r²SCAN+rVV10": 10.1, "r²SCAN": 9.9, "PBEsol": 8.8, "LDA": 9.1}, "r²SCAN+rVV10": {"anions'_mean_travel_against_the_cations_A": 1.11, "effective_charge_of_an_anion_over_that_travel_e": -2.94, "images": {"charge_switched_uC_per_cm2": [0.0, 7.6, 19.2, 36.1, 60.2, 92.3, 121.2, 144.6, 174.9, 197.8, 214.0, 225.0, 232.4], "energy_meV_per_formula_unit": [0.0, 8.7, 36.5, 78.1, 116.9, 131.0, 130.1, 132.2, 118.1, 82.4, 44.3, 18.6, 10.1], "largest_force_left_eV_per_A": 0.05}}, "top": {"r²SCAN+rVV10": {"a_A": 3.378, "c_A": 4.339, "c_over_a": 1.284, "mean_u": 0.525, "least_and_most_buckling_of_a_column_A": [-0.12, -0.07], "volume_per_cation_site_A3": 21.45, "by_element": {"Al": {"coordination": 4.3, "bond_A": 1.947, "bader_charge_e": 2.51}, "Sc": {"coordination": 4.7, "bond_A": 2.099, "bader_charge_e": 1.89}, "Zn": {"coordination": 4.3, "bond_A": 2.054, "bader_charge_e": 1.16}, "N": {"coordination": 4.3, "bond_A": 1.98, "bader_charge_e": -2.33}, "O": {"coordination": 3.8, "bond_A": 1.997, "bader_charge_e": -1.61}}}, "gap_eV": {"r²SCAN+rVV10": 2.25, "HSE06": 3.12}}}}, "lowest_free_path_found": {"search": "PET-MAD relaxed 10 paths, towards 1 reversed state. The one that was kept, by its r²SCAN+rVV10 top, began as the route by the layered hexagonal structure, taken by single columns. It has 21 high summits in PET-MAD, of which r²SCAN+rVV10 refined 1.", "barrier_meV_per_formula_unit": {"r²SCAN+rVV10": 76.5, "r²SCAN": 74.4, "PBEsol": 72.6, "LDA": 74.3, "HSE06": 73.0}, "r²SCAN+rVV10": {"barrier_eV_per_cell": 3.67, "barrier_over_the_lowest_uniform_one": 0.58, "columns_at_the_top": {"under a fifth of the way": 15, "on their way": 1, "over four fifths of the way": 8}}, "top": {"r²SCAN+rVV10": {"a_A": 3.244, "c_A": 4.999, "c_over_a": 1.541, "mean_u": 0.4701, "least_and_most_buckling_of_a_column_A": [-0.61, 0.64], "volume_per_cation_site_A3": 22.78, "by_element": {"Al": {"coordination": 3.9, "bond_A": 1.894, "bader_charge_e": 2.5}, "Sc": {"coordination": 4.0, "bond_A": 2.08, "bader_charge_e": 1.9}, "Zn": {"coordination": 3.7, "bond_A": 2.019, "bader_charge_e": 1.11}, "N": {"coordination": 3.8, "bond_A": 1.926, "bader_charge_e": -2.32}, "O": {"coordination": 3.4, "bond_A": 1.948, "bader_charge_e": -1.57}}}, "gap_eV": {"r²SCAN+rVV10": 3.03, "HSE06": 3.93}}}, "changes": {"from": "AlN with Sc on 25% of the cation sites, stress-free", "the barrier to uniform reversal by the layered hexagonal structure, in meV per formula unit": {"r²SCAN+rVV10": 15.1, "r²SCAN": 15.5, "PBEsol": 14.1, "LDA": 14.0, "HSE06": 16.0, "methods_agree_on_the_sign": "yes"}, "the barrier on the lowest free path found, in meV per formula unit": {"r²SCAN+rVV10": 1.3, "r²SCAN": 1.2, "PBEsol": 1.2, "LDA": 0.9, "HSE06": 0.7, "methods_agree_on_the_sign": "too close to tell"}, "the polarisation that reverses by the layered hexagonal structure, in μC/cm²": {"r²SCAN+rVV10": -0.7, "r²SCAN": -0.8, "PBEsol": -0.4, "LDA": -0.4, "methods_agree_on_the_sign": "yes"}}, "r²SCAN+rVV10_structure_at_the_top_by_the_layered_hexagonal_structure": {"cell_A": [[10.135, 0.0, 0.0], [0.0, 11.703, 0.0], [0.0, 0.0, 8.679]], "fractional_positions": {"Al": "0.9967 0.0051 0.9657; 0.1569 0.2523 0.9687; 0.9977 0.1652 0.2177; 0.1659 0.4126 0.2105; 0.9946 0.0033 0.4663; 0.1583 0.2512 0.4620; 0.9974 0.1652 0.7134; 0.1582 0.4146 0.7189; 0.9972 0.4984 0.9563; 0.1588 0.9256 0.2244; 0.9989 0.5011 0.4721; 0.1553 0.7525 0.4696; 0.9941 0.6666 0.7142; 0.1584 0.9190 0.7083; 0.3290 0.1722 0.2154; 0.5014 0.4141 0.2129; 0.5062 0.2494 0.4612; 0.3317 0.4954 0.9630; 0.5042 0.7461 0.9595; 0.5026 0.9184 0.2182; 0.5032 0.7515 0.4723; 0.5052 0.9155 0.7139; 0.8364 0.2503 0.9537; 0.6736 0.1631 0.2263; 0.6714 0.9971 0.4639; 0.8345 0.2480 0.4763; 0.6714 0.1601 0.7065; 0.6731 0.5050 0.9827; 0.8341 0.7510 0.9611; 0.8390 0.9201 0.2197; 0.6727 0.4994 0.4498; 0.8386 0.7536 0.4693; 0.6739 0.6734 0.7121; 0.8369 0.9177 0.7116", "Sc": "0.1523 0.7515 0.9663; 0.3289 0.9973 0.9700; 0.5081 0.2500 0.9759; 0.3346 0.9998 0.4663; 0.3281 0.1730 0.7179; 0.5132 0.4181 0.7206; 0.3327 0.6664 0.2182; 0.3294 0.4906 0.4683; 0.3297 0.6692 0.7165; 0.6736 0.9964 0.9698; 0.8416 0.4095 0.2198; 0.6704 0.6747 0.2215", "Zn": "0.9861 0.6598 0.2134; 0.8423 0.4133 0.7123", "N": "0.9974 0.0048 0.2318; 0.1609 0.2491 0.2261; 0.0010 0.1649 0.4795; 0.1527 0.4094 0.4812; 0.9997 0.0023 0.7270; 0.1494 0.2546 0.7324; 0.9962 0.1679 0.9786; 0.1634 0.4169 0.9760; 0.0146 0.4974 0.2320; 0.9987 0.6666 0.4867; 0.1519 0.9145 0.4709; 0.0084 0.5063 0.7251; 0.1516 0.7594 0.7246; 0.9833 0.6586 0.9658; 0.1508 0.9232 0.9902; 0.3336 0.0029 0.2278; 0.5029 0.2481 0.2322; 0.3312 0.1815 0.4719; 0.5180 0.4127 0.4756; 0.3304 0.9891 0.7247; 0.5150 0.2430 0.7261; 0.3213 0.1754 0.9843; 0.5056 0.4283 0.9800; 0.3338 0.4850 0.2233; 0.4976 0.7607 0.2366; 0.3269 0.6759 0.4761; 0.5125 0.9129 0.4800; 0.3259 0.4897 0.7311; 0.5118 0.7532 0.7232; 0.3389 0.6622 0.9763; 0.5008 0.9038 0.9802; 0.6690 0.9976 0.2340; 0.8361 0.2367 0.2397; 0.6669 0.1622 0.4729; 0.8311 0.4180 0.4765; 0.6697 0.9978 0.7222; 0.8322 0.2377 0.7186; 0.6834 0.1690 0.9871; 0.8332 0.4144 0.9746; 0.6598 0.4971 0.2208; 0.8388 0.7640 0.2368; 0.6694 0.6629 0.4841; 0.8355 0.9192 0.4810; 0.8335 0.7547 0.7213; 0.6702 0.6701 0.9725; 0.8479 0.9104 0.9777", "O": "0.1642 0.7661 0.2374; 0.6738 0.5195 0.7402"}}, "run_times": ["one route's r²SCAN+rVV10 relaxations and elastic bands in our DFT code, with starts and steps from PET-MAD (96 atoms): 1,334 s on 8 vCPUs (Intel Xeon).", "a search for paths with PET-MAD, and its r²SCAN+rVV10 saddles in our DFT code, 2 runs (96 atoms): 2,762 to 5,340 s each on 16 vCPUs (AMD EPYC, Intel Xeon).", "r²SCAN+rVV10 single points in our DFT code, with a search for lower electronic states and Bader charges (96 atoms): 775 s on 8 vCPUs (Intel Xeon).", "the phases, bands and saddle relaxed again in r²SCAN, in our DFT code, with steps from PET-MAD (96 atoms): 843 s on 8 vCPUs (Intel Xeon).", "r²SCAN single points in our DFT code, with a search for lower electronic states (96 atoms): 261 s on 8 vCPUs (Intel Xeon).", "the phases, bands and saddle relaxed again in PBEsol, in our DFT code, with steps from PET-MAD (96 atoms): 708 s on 8 vCPUs (Intel Xeon).", "PBEsol single points in our DFT code, with a search for lower electronic states (96 atoms): 238 s on 8 vCPUs (Intel Xeon).", "the phases, bands and saddle relaxed again in LDA, in our DFT code, with steps from PET-MAD (96 atoms): 1,439 s on 8 vCPUs (Intel Xeon).", "LDA single points in our DFT code, with a search for lower electronic states (96 atoms): 137 s on 8 vCPUs (AMD EPYC).", "HSE06 single points in our DFT code, with a search for lower electronic states (96 atoms): 38 s on one H100.", "r²SCAN+rVV10 single points in our DFT code, with a search for lower electronic states and Berry phases (96 atoms): 621 s on 8 vCPUs (Intel Xeon).", "r²SCAN single points in our DFT code, with a search for lower electronic states and Berry phases (96 atoms): 413 s on 8 vCPUs (Intel Xeon).", "PBEsol single points in our DFT code, with a search for lower electronic states and Berry phases (96 atoms): 130 s on 8 vCPUs (Intel Xeon).", "LDA single points in our DFT code, with a search for lower electronic states and Berry phases (96 atoms): 96 s on 8 vCPUs (Intel Xeon)."]}